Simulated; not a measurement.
{"formula": "PdGa", "space_group": "P2_13", "property": "relaxed structure and ground state", "method": {"name": "r²SCAN0", "program": "dft", "in_general": "The crystal is relaxed with density functional theory in a plane-wave PAW code, using r²SCAN0, a hybrid of r²SCAN with a quarter of exact exchange, with spin. DFT starts from a learned potential's guess (PET-MAD or PET-OMat) where that lies near the starting structure, and from the starting structure too where the guess goes far. A few collinear magnetic orders are tried wherever a moment survives, and the relaxation keeps the starting symmetry unless such an order lowers it. All this is at 0 K, for perfectly ordered crystals, without zero-point energy, spin–orbit coupling, a Hubbard U or long-range dispersion forces. Here r²SCAN relaxes each crystal first and searches its magnetic orders. r²SCAN0 then relaxes it again on a coarser k-mesh, and its energy is corrected to the usual mesh by the change that r²SCAN shows between the two. In HSE06, where we tested it, that leaves an error of about 2 meV per atom in an insulator, and up to 20 in a metal. Where both functionals give a crystal no moments and a gap of over 0.15 eV, and r²SCAN shows that the coarser mesh displaces its structure, that is corrected in the same way."}, "notes": ["r²SCAN0 began from r²SCAN's result, and ran on a coarser k-mesh. Its energy is corrected to the usual mesh by the change that r²SCAN shows between the two, which in a metal leaves it uncertain by 5 to 20 meV per atom."], "structure": {"cell": {"a": 4.876}, "sites": [["Pd", "4a", 0.3584, 0.3584, 0.3584], ["Ga", "4a", 0.6573, 0.6573, 0.6573]], "relaxed_in": "r²SCAN0", "starting_structure": "a measured one from the Crystallography Open Database", "before_relaxation": {"space_group": "P2_13", "cell": {"a": 4.897}, "sites": [["Pd", "4a", 0.3576, 0.3576, 0.3576], ["Ga", "4a", 0.657, 0.657, 0.657]]}}, "values": {"volume_Å3_per_atom": 14.49, "density_g_per_cm3": 10.09, "formation_energy_eV_per_atom": -0.822, "band_gap_eV": 0.0, "magnetic_order": "none"}, "measured": ["Measured at 295 K: a = 4.897 Å (Armbrüster et al., Zeitschrift für Kristallographie - New Crystal Structures 225, 617, 2010; COD 8103055). The relaxed volume is 1.3% smaller. In the measured cell, the relaxed fractional coordinates put every atom within 0.01 Å of its measured place."], "notes_on_the_results": {"notes": ["Relaxed PdGa: space group P2_13, 8 atoms in the primitive cell, 14.49 Å³ per atom, 10.09 g/cm³", "Neighbours: Pd has 7 Ga (1 at 2.52, 3 at 2.56 and 3 at 2.70 Å) and 6 Pd at 2.99 Å. Ga has 7 Pd (1 at 2.52, 3 at 2.56 and 3 at 2.70 Å) and 6 Ga at 3.02 Å.", "Formation energy: −0.822 eV per atom, from fcc Pd (space group Fm-3m, ferromagnetic in the lowest state that our search found in r²SCAN0, unlike the real metal) and α-Ga (space group Cmce).", "Magnetism: no moments. No lower state with moments came from a search in r²SCAN, or from a start with high spins in r²SCAN0.", "r²SCAN had relaxed the crystal to 14.75 Å³ per atom.", "Band gap (r²SCAN0): none, so it is a metal."]}, "run_times": {"this_calculation": ["r²SCAN single point, 7 runs (8 atoms): from 3 s (5×5×5 k-mesh) to 51 s (250 k-points, spin-polarised, light settings) on 4 vCPUs, summing to 2.5 min.", "r²SCAN relaxation (8 atoms, 432 k-points, 6 steps): 86 s on 4 vCPUs (Intel Xeon).", "r²SCAN0 single point, 3 runs (8 atoms, 5×5×5 k-mesh): from 29 s to 2.1 min (spin-polarised) on 16 vCPUs, summing to 3.4 min.", "r²SCAN0 relaxation (8 atoms, 5×5×5 k-mesh, 4 steps): 73 s on 16 vCPUs (AMD EPYC).", "Together these used 89 vCPU-minutes."]}}